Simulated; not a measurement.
{"formula": "C12H32Cl2MgN4O6", "space_group": "P-1", "property": "spin–orbit splittings at the band edges", "method": {"name": "r²SCAN with spin–orbit coupling", "program": "dft", "known_error": "In our tests on 11 semiconductors with no atom heavier than tellurium, r²SCAN's split-off energies were typically 5% under the measured ones (in Carrier and Wei, arXiv:cond-mat/0403409), while its gaps are usually too narrow, and its spin splittings have had only one test against measurement (Sakano et al., arXiv:1205.3005)."}, "notes": ["The bands, and so the gap, were made self-consistent with spin–orbit coupling, with no atom moved.", "The crystal has an inversion, which with time reversal keeps every level twofold, so no band's spins are split.", "Coordinates of k are in the reciprocal axes of the conventional cell.", "The remaining notes are on the crystal's structure and ground state.", "In a crystal of molecules, the gap in r²SCAN+rVV10 was typically 35 to 45% narrower than by G₀W₀ in our tests."], "values": {"r²SCAN_gap_without_the_coupling_eV": 4.82, "r²SCAN_gap_with_the_coupling_eV": 4.82, "valence_top_at": "Γ", "conduction_bottom_at": "zone-boundary point k = (0.5, 0, 0)", "valence_spin_splitting_meV": 0, "valence_spin_splitting_coefficient_α_eV_Å": 0, "conduction_spin_splitting_meV": 0, "conduction_spin_splitting_coefficient_α_eV_Å": 0}, "structure": {"cell": {"a": 7.847, "b": 7.966, "c": 8.748, "alpha": 90.56, "beta": 90.47, "gamma": 111.9}, "sites": [["N", "2i", 0.1028, 0.2206, 0.5593], ["N", "2i", 0.4664, 0.7589, 0.8022], ["H", "2i", 0.0453, 0.8174, 0.6474], ["H", "2i", 0.0648, 0.3571, 0.0861], ["H", "2i", 0.096, 0.8265, 0.2799], ["H", "2i", 0.076, 0.4106, 0.4062], ["H", "2i", 0.1088, 0.7174, 0.0216], ["H", "2i", 0.1271, 0.7202, 0.4936], ["H", "2i", 0.1953, 0.5709, 0.8134], ["H", "2i", 0.2631, 0.1075, 0.4351], ["H", "2i", 0.3125, 0.5666, 0.6415], ["H", "2i", 0.3092, 0.9196, 0.789], ["H", "2i", 0.3489, 0.3466, 0.447], ["H", "2i", 0.362, 0.2187, 0.6108], ["H", "2i", 0.3783, 0.354, 0.0804], ["H", "2i", 0.3691, 0.4771, 0.8115], ["H", "2i", 0.4282, 0.9091, 0.6195], ["H", "2i", 0.4495, 0.961, 0.219], ["Mg", "1a", 0, 0, 0], ["C", "2i", -0.005, 0.2768, 0.4498], ["C", "2i", 0.0365, 0.1623, 0.6963], ["C", "2i", 0.28, 0.2229, 0.5109], ["C", "2i", 0.3276, 0.5831, 0.7659], ["C", "2i", 0.3827, 0.2255, 0.12], ["C", "2i", 0.4374, 0.9165, 0.7447], ["O", "2i", 0.0303, 0.7554, 0.9531], ["O", "2i", 0.1164, 0.102, 0.7919], ["O", "2i", 0.2529, 0.0787, 0.0972], ["Cl", "2i", 0.2567, 0.6061, 0.1741]], "relaxed_in": "r²SCAN+rVV10", "starting_structure": "a measured one from the Crystallography Open Database"}, "ground_state": {"method": "r²SCAN+rVV10", "program": "dft", "energy_above_hull_meV_per_atom": 122, "magnetic_order": "none"}, "notes_on_the_results": {"notes": ["Without the coupling, neither edge is a threefold level that lies clear of the other bands, so no split-off energy is given."]}, "run_times": {"this_property": ["r²SCAN single point, 2 runs (57 atoms): 7 s (3×3×3 k-mesh) and 18 s (90 k-points) on 16 vCPUs (AMD EPYC).", "r²SCAN single point with band energies, 2 runs (57 atoms, 3×3×3 k-mesh): 13 s (bands at 22 k-points) and 27 s (bands at 107 k-points) on 16 vCPUs (AMD EPYC).", "r²SCAN+SOC single point with band energies (57 atoms, 3×3×3 k-mesh, with a search for the band edges over many further k-points): 29 s on 16 vCPUs (AMD EPYC).", "Together these used 25 vCPU-minutes."]}}